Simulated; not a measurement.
{"formula": "K3GdSi2O7", "space_group": "P6_3/mcm", "property": "electric field gradients and quadrupole couplings", "method": {"name": "r²SCAN", "program": "dft", "known_error": "In our tests on 74 crystals, none a known magnet or with a U, 83 quadrupole couplings lay typically 10% from the measured ones, but small ones can be far off, and in four salts with nearly degenerate d orbitals Fe's Mössbauer splittings were mostly 1.6 to 3 times too large."}, "notes": ["The gradients are for atoms at rest. Vzz is the tensor's principal value of largest size. A coupling is the size of eQVzz/h, for the isotope's tabulated quadrupole moment Q (Stone, IAEA, INDC(NDS)-0833, 2021). A site's number counts its element's sites in the structure's order.", "Spin–orbit coupling is left out, which can move the gradients at and beside Gd. In our tests it moved some heavy elements' by next to nothing, and Bi's in Bi₂Se₃ by over half.", "The gradient at Gd1 and Gd2 is less sure than the known error says: in our tests on three metals, Gd's was 0.4 to 1.6 times the measured one.", "The gradients are those of the magnetic state, whose order, uneven filling of the orbitals or slight distortion can give a site a gradient or an asymmetry that the structure's symmetry forbids. Where it makes a site's atoms differ, the largest is given. An NQR line leaves out the hyperfine field of that order, which would split it.", "The remaining notes are on the crystal's structure and ground state.", "The gap in r²SCAN is typically 20 to 30% too narrow, by our tests.", "r²SCAN can choose the wrong magnetic order, or give one to a crystal that really has none."], "caution": "The crystal's structure or ground state is in some doubt; see the notes after the results.", "values": {"sites": {"K1": {"Vzz_1e21_V_per_m2": -4.9, "asymmetry": 0.0, "Vzz_axis": "along c", "isotope": "39K", "quadrupole_coupling_size_MHz": 7.14, "highest_NQR_line_MHz": 3.57}, "K2": {"Vzz_1e21_V_per_m2": -2.16, "asymmetry": 0.0, "Vzz_axis": "along c", "isotope": "39K", "quadrupole_coupling_size_MHz": 3.15, "highest_NQR_line_MHz": 1.57}, "K3": {"Vzz_1e21_V_per_m2": 3.77, "asymmetry": 0.71, "Vzz_axis": "at 90° to its shortest bond (to O)", "isotope": "39K", "quadrupole_coupling_size_MHz": 5.49, "highest_NQR_line_MHz": 2.97}, "Gd1": {"Vzz_1e21_V_per_m2": -19.3, "asymmetry": 0.0, "isotope": "155Gd", "quadrupole_coupling_size_MHz": 592, "highest_NQR_line_MHz": 296}, "Gd2": {"Vzz_1e21_V_per_m2": -2.26, "asymmetry": 0.0, "isotope": "155Gd", "quadrupole_coupling_size_MHz": 69.5, "highest_NQR_line_MHz": 34.7}, "Si": {"Vzz_1e21_V_per_m2": 2.6, "asymmetry": 0.13}, "O1": {"Vzz_1e21_V_per_m2": 7.02, "asymmetry": 0.47, "isotope": "17O", "quadrupole_coupling_size_MHz": 4.35, "highest_NQR_line_MHz": 1.25}, "O2": {"Vzz_1e21_V_per_m2": 3.8, "asymmetry": 0.02, "isotope": "17O", "quadrupole_coupling_size_MHz": 2.35, "highest_NQR_line_MHz": 0.705}, "O3": {"Vzz_1e21_V_per_m2": 3.91, "asymmetry": 0.1, "isotope": "17O", "quadrupole_coupling_size_MHz": 2.42, "highest_NQR_line_MHz": 0.725}}}, "structure": {"cell": {"a": 9.94, "c": 14.452}, "sites": [["K", "2b", 0, 0, 0], ["K", "4c", "1/3", "2/3", 0.25], ["K", "12k", 0.3314, 0, 0.0896], ["Gd", "2a", 0, 0, 0.25], ["Gd", "4d", "1/3", "2/3", 0], ["Si", "12k", 0.3411, 0, 0.6433], ["O", "6g", 0.595, 0, 0.25], ["O", "12k", 0.178, 0, 0.6463], ["O", "24l", 0.1543, 0.4761, 0.593]], "relaxed_in": "r²SCAN", "starting_structure": "a measured one from the Crystallography Open Database"}, "ground_state": {"method": "r²SCAN", "program": "dft", "energy_above_hull_meV_per_atom": 0, "magnetic_order": "ferromagnetic", "kind_of_order_is_decided_in_this_method": false}, "notes_on_the_results": {"notes": ["The remaining notes are on the crystal's structure and ground state.", "The magnetic order is undecided, since the lowest states are too close to rank with confidence."]}, "run_times": {"this_property": ["r²SCAN single point with electric field gradients (78 atoms, 48 k-points, spin-polarised): 2.6 min on 16 vCPUs (Intel Xeon)."]}}